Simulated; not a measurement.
{"formula": "RbY2AgTe4", "space_group": "Cmcm", "property": "electric field gradients and quadrupole couplings", "method": {"name": "r²SCAN+rVV10", "program": "dft", "known_error": "In our tests on 74 crystals, 83 quadrupole couplings of various elements lay typically 10% from the measured ones, and within 25% four times in five, though small ones can be far off."}, "notes": ["The gradients are for atoms at rest. Vzz is the tensor's principal value of largest size. A coupling is the size of eQVzz/h, for the isotope's tabulated quadrupole moment Q (Stone, IAEA, INDC(NDS)-0833, 2021). A site's number counts its element's sites in the structure's order.", "Spin–orbit coupling is left out, which can move the gradients at and beside Te. In our tests it moved some heavy elements' by next to nothing, and Bi's in Bi₂Se₃ by over half.", "The remaining notes are on the crystal's structure and ground state.", "r²SCAN+rVV10 puts Cu's and Ag's filled d levels too high, so such a compound's gap is typically 0.6 to 1.1 eV too narrow, and can close.", "With spin–orbit coupling a gap in r²SCAN+rVV10 is usually too narrow, so it needn't be nearer the real one than the gap without."], "caution": "Some of these results are doubtful; see the notes after them.", "structure": {"cell": {"a": 4.463, "b": 15.008, "c": 15.703}, "sites": [["Rb", "4c", 0, 0.1228, 0.25], ["Ag", "4c", 0, 0.8393, 0.25], ["Y", "8f", 0, 0.3684, 0.068], ["Te", "4a", 0, 0, 0], ["Te", "4c", 0, 0.4459, 0.25], ["Te", "8f", 0, 0.2668, 0.6048]], "relaxed_in": "r²SCAN+rVV10", "starting_structure": "a calculated one from the Alexandria database"}, "values": {"sites": {"Rb": {"Vzz_1e21_V_per_m2": 1.1, "asymmetry": 0.82, "Vzz_axis": "along c", "isotope": "87Rb", "quadrupole_coupling_size_MHz": 3.56, "highest_NQR_line_MHz": 1.97}, "Ag": {"Vzz_1e21_V_per_m2": 3.48, "asymmetry": 0.96}, "Y": {"Vzz_1e21_V_per_m2": 0.89, "asymmetry": 0.08}, "Te1": {"Vzz_1e21_V_per_m2": -11.6, "asymmetry": 0.49}, "Te2": {"Vzz_1e21_V_per_m2": 8.59, "asymmetry": 0.5}, "Te3": {"Vzz_1e21_V_per_m2": 13.6, "asymmetry": 0.18}}}, "ground_state": {"method": "r²SCAN+rVV10", "program": "dft", "energy_above_hull_meV_per_atom": 19, "magnetic_order": "none"}, "notes_on_the_results": {"notes": ["Where the asymmetry is near 1, Vzz's sign and axis say little."]}, "run_times": {"this_property": ["r²SCAN+rVV10 single point with electric field gradients (16 atoms, 80 k-points): 23 s on 16 vCPUs (Intel Xeon)."]}}